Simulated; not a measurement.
{"formula": "Ti2Fe4GaAl", "space_group": "P4/mmm", "property": "orbital make-up of the electronic states", "method": {"name": "r²SCAN, with Löwdin's projections of the states", "program": "our DFT code", "known_error": "In our tests on 61 crystals, our DFT code and VASP agreed within 0.05 eV on a centre and 1 point on a share nine times in ten, but another choice of orbitals often changes a share by 10 to 60% of itself, and typically moves a centre by 0.1 eV, or by 0.3 for an early metal's d and 0.7 for a metal's p."}, "notes": ["Our DFT code projects the states on free atoms' orbitals, made orthogonal by Löwdin's method, and our own script averages over energy, so counts and shares are approximate.", "A shell's centre is the mean energy of the middle 80% of its filled states, over all its element's atoms, and its marks are the means around their 10% and 90% points. Its count includes its share of the bonds, so a formally empty shell has one too.", "Energies are from the Fermi level, and states are counted down to −12 eV, or −17 for Ti 3d, Ga 4s, Ga 4p and Al 3p. A shell may have gaps between its marks, so its centre is a mean and needn't be a level. Weight in a distant band can pull a mark far out, and the centre too.", "Densities of states are of both spins, and are converged to about 5%, except beside narrow peaks and in dips. Those at the Fermi level are averaged over about 0.1 eV, so beside a steep edge they take in its tail.", "The rest of the states lies in shells that aren't named, such as most elements' outer s, or in no orbital, as between the atoms. Most metals' empty p shells aren't projected on, so their neighbours' counts and shares take in part of that weight.", "The remaining notes are on the crystal's structure and ground state.", "r²SCAN puts the magnetic metals Cr, Fe and Co too low in energy beside many of their compounds, so one that has been made can seem unstable, most of all where that element is among its competing phases.", "r²SCAN can give a metal moments that are too large, or that the real one lacks, and can choose the wrong order."], "caution": "The crystal's structure or ground state is in some doubt; see the notes after the results.", "values": {"filled_shells": {"Ti 3d": {"electrons_per_atom": 2.9, "centre_eV": -2.05, "lower_mark_eV": -4.5, "upper_mark_eV": -0.7}, "Fe 3d": {"electrons_per_atom": 6.9, "centre_eV": -1.8, "lower_mark_eV": -3.5, "upper_mark_eV": -0.5}, "Ga 4s": {"electrons_per_atom": 1.2, "centre_eV": -7.47, "lower_mark_eV": -8.9, "upper_mark_eV": -3.5}, "Ga 4p": {"electrons_per_atom": 2.7, "centre_eV": -3.32, "lower_mark_eV": -5.5, "upper_mark_eV": -1.1}, "Al 3p": {"electrons_per_atom": 2.6, "centre_eV": -3.16, "lower_mark_eV": -5.3, "upper_mark_eV": -1.0}}, "states_at_the_fermi_level_per_eV_per_atom": 0.61, "mean_states_per_eV_per_atom_in_ranges_from_the_fermi_level": {"−1.5 to 0 eV": 1.33, "−0.3 to 0 eV": 0.6, "0 to 0.3 eV": 0.59, "0 to 1.5 eV": 0.58}, "shares_at_the_fermi_level_percent": {"Fe 3d": 83, "Ti 3d": 8, "Ga 4p": 2, "Al 3p": 1, "the rest": 6}, "states_at_the_fermi_level_per_eV_per_atom_of_its_element": {"Ti 3d": 0.2, "Fe 3d": 1.02, "Ga 4s": 0.014, "Ga 4p": 0.09, "Al 3p": 0.072}}, "structure": {"cell": {"a": 4.137, "c": 5.778}, "sites": [["Ti", "1a", 0, 0, 0], ["Ti", "1d", 0.5, 0.5, 0.5], ["Fe", "4i", 0, 0.5, 0.2487], ["Ga", "1b", 0, 0, 0.5], ["Al", "1c", 0.5, 0.5, 0]], "relaxed_in": "r²SCAN", "starting_structure": "a calculated one from the Open Quantum Materials Database"}, "ground_state": {"method": "r²SCAN", "program": "our DFT code", "energy_above_hull_meV_per_atom": 88, "magnetic_order": "ferromagnetic"}, "notes_on_the_results": {"notes": ["Within 1.5 eV of the Fermi level the density of states, per eV and atom and averaged over about 0.1 eV, is highest (1.78) at −0.90 eV. Within 1.5 eV of the Fermi level it is lowest (0.40) at +0.95 eV.", "The remaining notes are on the crystal's structure and ground state.", "In its magnetic order, a distortion shifts atoms by up to 0.07 Å, which is averaged out in the structure that is given."]}, "run_times": {"this_property": ["Our DFT code, r²SCAN single point with density of states (16 atoms, 7×7×7 k-mesh, 13×13×13 k-mesh for the density of states, spin-polarised): 2.6 min on 16 vCPUs (AMD EPYC)."]}}